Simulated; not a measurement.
{"formula": "K2CoP4O12", "space_group": "Cc", "property": "relaxed structure and formation energy", "method": {"name": "r²SCAN+U (U = 2.3 eV on Co)", "program": "dft", "known_error": "On oxides and halides with a U in our tests, it missed measured formation enthalpies by 0.03 eV per atom and volumes by 1% on average. Its competing phases and elements may have used any of our builds. Put on one zero, their energies agreed within 0.13 meV per atom in nine of ten, but about one magnetic run in fifty ended in another state."}, "notes": ["A learned potential took the relaxation's first steps, and DFT finished it. No distortion of lower symmetry was looked for, except any that an order of spins or orbitals brings, so the crystal may be unstable against one.", "The energies of the metals with a U, and of O₂, F₂ and Cl₂, each have a shift that is fitted to measured formation enthalpies.", "A label such as K1 counts that element's sites, in the structure's order.", "The formation energy is relative to bcc K, Co's fitted energy, black P (measured enthalpies usually start from red P or else from white P, which lies higher) and O₂'s fitted energy.", "Our list of phases has no other structure of this formula, so none was compared.", "In our tests on oxides, the gap in r²SCAN with a U missed measured ones by 0.5 eV on average, and was about as often too wide as too narrow.", "r²SCAN+U can choose the wrong magnetic order, or give one to a crystal that really has none."], "caution": "Some of these results are doubtful; see the notes after them.", "values": {"formation_energy_eV_per_atom": -2.401, "energy_above_hull_meV_per_atom": 5, "band_gap_eV": 3.88, "gap_is_direct": true, "least_direct_gap_eV": 3.88, "density_g_per_cm3": 2.88, "volume_Å3_per_atom": 13.74, "magnetic_order": "ferromagnetic", "kind_of_order_is_decided_in_this_method": false, "net_moment_μB_per_formula_unit": 3.0, "dimensions_of_bonding": 3, "is_polar": true, "nearest_neighbours_Å": {"P–O": 1.47, "Co–O": 2.05, "K–O": 2.62}, "neighbours": {"K1": "9 O at 2.79 to 3.30 Å [2 more O at 3.49 to 3.56 Å]", "K2": "8 O at 2.62 to 3.15 Å [2 more O at 3.67 to 3.78 Å]", "Co": "6 O at 2.05 to 2.24 Å [CoO₆ octahedron, angles 81 to 103°]", "P1, P2, P3 and P4": "4 O at 1.47 to 1.61 Å", "O1, O5 and O7": "1 P at 1.49 to 1.50 Å, 1 Co at 2.05 to 2.18 Å (P–O–Co 124 to 144°) and 2 K at 2.86 to 3.27 Å", "O2 and O3": "2 P at 1.61 Å (134° apart) and 1 K at 2.84 to 3.05 Å", "O4": "2 P at 1.59 and 1.60 Å (147° apart) and 1 K at 3.19 Å", "O6": "1 P at 1.47 Å and 2 K at 2.62 and 2.81 Å", "O8": "1 P at 1.49 Å and 1 Co at 2.06 Å (P–O–Co 132°)", "O9": "2 P at 1.60 Å (135° apart)", "O10": "1 P at 1.48 Å and 3 K (1 at 2.66, 1 at 2.79 and 1 at 3.30 Å)", "O11": "1 P at 1.49 Å, 1 Co at 2.06 Å (P–O–Co 134°) and 1 K at 3.15 Å", "O12": "1 P at 1.50 Å, 1 Co at 2.24 Å (P–O–Co 128°) and 2 K at 2.71 and 2.84 Å"}, "shortest_distances_of_other_pairs_Å": {"K–P": 3.49, "K–Co": 3.65}, "lowest_mixture_of_other_formulas": [{"formula": "KCoP3O9", "space_group": "R3", "share_of_atoms": 0.737, "formation_energy_eV_per_atom": -2.358, "structure_is_from": "OQMD"}, {"formula": "KPO3", "space_group": "P2_1/c", "share_of_atoms": 0.263, "formation_energy_eV_per_atom": -2.539, "structure_is_from": "the Materials Project"}], "energy_above_that_mixture_meV_per_atom": 5}, "structure": {"cell": {"a": 11.153, "b": 12.596, "c": 7.635, "beta": 103.28}, "sites": [["K", "4a", 0, 0.1259, 0], ["K", "4a", 0.2036, 0.3653, 0.8429], ["Co", "4a", 0.371, 0.1545, 0.1748], ["P", "4a", 0.0344, 0.1597, 0.4956], ["P", "4a", 0.1892, 0.3108, 0.3463], ["P", "4a", 0.2626, 0.0752, 0.7612], ["P", "4a", 0.4814, 0.0782, 0.6055], ["O", "4a", 0.0041, 0.2364, 0.6284], ["O", "4a", 0.0867, 0.2204, 0.3428], ["O", "4a", 0.1038, 0.4098, 0.2634], ["O", "4a", 0.1508, 0.0902, 0.5912], ["O", "4a", 0.2433, 0.1437, 0.9122], ["O", "4a", 0.2568, 0.3396, 0.5294], ["O", "4a", 0.2608, 0.2796, 0.2105], ["O", "4a", 0.2747, 0.0421, 0.2838], ["O", "4a", 0.3762, 0.125, 0.6943], ["O", "4a", 0.4412, 0.4164, 0.8989], ["O", "4a", 0.4694, 0.0387, 0.0789], ["O", "4a", 0.4905, 0.1504, 0.4536]], "relaxed_in": "r²SCAN+U (U = 2.3 eV on Co)", "before_relaxation": {"source": "a calculated one from the Materials Project", "space_group": "Cc", "cell": {"a": 11.272, "b": 12.746, "c": 7.776, "beta": 102.79}, "sites": [["K", "4a", 0, 0.1258, 0], ["K", "4a", 0.2037, 0.3662, 0.8358], ["Co", "4a", 0.3676, 0.1537, 0.1696], ["P", "4a", 0.0336, 0.1618, 0.4943], ["P", "4a", 0.1868, 0.3128, 0.3393], ["P", "4a", 0.2609, 0.0761, 0.755], ["P", "4a", 0.4795, 0.077, 0.5998], ["O", "4a", 0.001, 0.2365, 0.6268], ["O", "4a", 0.0834, 0.2244, 0.3419], ["O", "4a", 0.1028, 0.4114, 0.253], ["O", "4a", 0.152, 0.0951, 0.586], ["O", "4a", 0.2416, 0.1434, 0.9059], ["O", "4a", 0.2547, 0.3451, 0.5178], ["O", "4a", 0.257, 0.2774, 0.205], ["O", "4a", 0.2699, 0.0411, 0.2732], ["O", "4a", 0.3764, 0.125, 0.6914], ["O", "4a", 0.4429, 0.4155, 0.8987], ["O", "4a", 0.4662, 0.0396, 0.0752], ["O", "4a", 0.4881, 0.1478, 0.4478]]}}, "notes_on_the_results": {"notes": ["The hull is built from a list of measured and predicted phases of these elements, in the same method. Most of those were relaxed by a learned potential and then loosely by DFT, which in a few left the potential's cell as it was. Where a further search of such a phase's structure and magnetic order ended lower and lowers the hull, that result counts.", "The lowest orders that were compared lie within 1 meV per magnetic atom of each other, so in this method the crystal would order only below about 10 K, if at all, unless other pairs of spins couple more strongly.", "Through its 6 O, Co shares corners with 6 P. Through their 4 O, P1 and P2 each share corners with 1 Co and 2 P (P–O–P 134 to 147°). Through their 4 O, P3 and P4 each share corners with 2 Co and 2 P (P–O–P 134 to 147°). That count leaves out K.", "The KCoP₃O₉ in the mixture lies 11 meV per atom below a measured form, which is in space group P-6c2 (COD 1562157).", "The relaxed crystal is itself among the listed phases, one from the Materials Project, and the Materials Project or the COD lists a sample in its space group.", "The magnetic order is undecided, since the lowest states are too close to rank with confidence.", "The gap depends on the order: in r²SCAN+U and on the same k-points, another state, with opposed spins and no net moment, has a gap that is 0.10 eV wider.", "Occupations of the d shells' natural orbitals, out of 1 for each spin, with U = 2.3 eV on Co: Co, majority 1.00 × 3, 0.99 × 2 and minority 1.00 × 2, 0.10, 0.08, 0.03.", "The electrons with a U may settle in several states, and this is the lowest that a search found in this cell.", "The band gap is direct, at Γ. Both edges of the gap belong to the minority spin. The conduction bands are as low at the zone-boundary point k = (0, 1, 0), to within 0.01 eV. Here k is in the reciprocal axes of the conventional cell."]}, "run_times": {"relaxation_and_ground_state": ["The learned potential PET-OMat, first guess at the structure, which DFT may not use (38 atoms): 15 s on 4 vCPUs (AMD EPYC).", "r²SCAN+U single point, 19 runs (spin-polarised): from 13 s (38 atoms, 12 k-points, light settings) to 2.1 min (38 atoms, 80 k-points) on 16 vCPUs (AMD EPYC), summing to 12 min.", "r²SCAN+U single point (38 atoms, 24 k-points, light settings): 30 s on 4 vCPUs (AMD EPYC).", "r²SCAN+U search for the lowest filling of the orbitals, 2 runs (38 atoms, 9 k-points, spin-polarised, light settings): 96 s to 18 min each on 4 vCPUs (AMD EPYC).", "r²SCAN+U relaxation (38 atoms, 24 k-points, spin-polarised, 8 steps): 78 s on 16 vCPUs (AMD EPYC).", "r²SCAN+U single point with band energies, 2 runs (38 atoms, 80 k-points, spin-polarised): 70 s (bands at 10 k-points) and 2.2 min (bands at 68 k-points) on 16 vCPUs (AMD EPYC).", "Together these used 5.8 vCPU-hours."]}}